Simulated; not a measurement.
{"step": "Si2H6* → SiH3SiH2* + H*", "face": "CoSi₂(110)", "about": "Part of a network of reactions for the thermal atomic layer deposition of CoSi2 on itself. The slab was cut from the crystal at rev-vdW-DF2's lattice (a = 5.349 Å), and is 7.6 Å thick, with its lowest 60% of atoms held and Co and Si outermost. In rev-vdW-DF2 its surface energy is 16% above that of the lowest face that was tried, (111), at chemical potentials midway between those of the film's equilibria with its two neighbouring solids. In rev-vdW-DF2's tests of this slab with Cl, CO and an adatom, a finer k-mesh than the energies' moved an energy of adsorption by up to 0.03 eV (1.8%), a wider cell (where the site was the same) by 0.02 eV (1.3%), and more held layers by 0.03 eV (1.8%), where the percentages are of those energies' mean size.", "method": "Plane-wave PAW DFT in our DFT code. rev-vdW-DF2 made the structures and vibrations, from starts that learned potentials proposed, and r²SCAN+rVV10, optB88-vdW and RPBE are single points on those structures. optB88-vdW is close kin to rev-vdW-DF2, so their agreement shows little, and RPBE has no dispersion, so it binds large fragments too weakly. A star marks what is adsorbed. Each fragment is alone in its cell on a clean face, where a film that grows is crowded and rough. Energies are electronic, with no zero-point energy unless they say so. The slab is Co30Si60, with its lowest 54 atoms held, in a cell of 1.21 nm² by 27.5 Å, with a dipole correction. Its k-mesh is 2×2 shifted for structures and 3×3 shifted for energies, which are extrapolated from a Gaussian smearing of 0.2 eV. Each energy had a search for lower electronic states. rev-vdW-DF2's also tested for a magnet, and the other methods have spin only where it found one. Wavenumbers are with the slab held still, so by the reduced mass the stretch of a bond to one of its atoms is too low, by up to about half where that atom is much the lighter. Reactants and products are each at their lowest found, and apart, from runs that aren't among those timed here. For a metal complex that any cycle doses, a whole silane, H2, O2, O3 and N2O, that is only among the forms in which it lands from the gas. Free molecules and solids were relaxed in rev-vdW-DF2 too, in cells and meshes of their own, and each method has one cutoff for them and the slab. Atoms count as bonded within 1.22 times the sum of their covalent radii plus 0.1 Å, and hollows of different stacking aren't told apart.", "search": "The learned potential PET-MAD began 18 scans and 40 guesses with the bonds half made, and refined the lowest. Another learned potential climbed from 32 copies of the lowest tops. DFT tried 3 of the lowest paths, and a lower one may exist. Moves between sites and conformers are taken to be faster than the step. One calculator jumped between all these structures, which is the likely cause of any warning on its trajectory's energy.", "known_errors": ["Against 15 barriers of small molecules on Ru, Rh, Ir and NiAl, derived from measurements (three are those of functionals that match molecular beams, one of them RPBE), the mean absolute error was 0.41 eV (46% of the mean size) in rev-vdW-DF2, 0.50 (55%) in r²SCAN+rVV10, 0.35 (39%) in optB88-vdW and 0.16 (18%) in RPBE. On average rev-vdW-DF2 put the 7 from the gas 0.56 eV (77%) too low, the 5 splittings on the surface 0.29 eV (31%) too low and the 3 recombinations 0.28 eV (22%) too high. In rev-vdW-DF2, 29 differences between them of over 0.2 eV (0.87 on average) were 58% off, and 86% had the right sign. So rev-vdW-DF2 missed our pass mark (0.2 eV and 25%, with differences under 50% off and 85% right in sign). RPBE met it. Trends between faces are barely tested. No measured case had a halogen, a precursor or a large ligand, or was on Mo or a silicide.", "A random 162 steps were searched again on PET-MAD alone, about three times as hard and from another seed. In rev-vdW-DF2 its top was over 0.1 eV lower (about 14% of a typical barrier) in 24, and that much higher in 11. Only 10 of the lower ones were converged saddles that lead to the products, and those were at most 0.5 eV lower.", "As a test of the program alone, VASP made r²SCAN+rVV10 single points on the same structures for 1099 steps of smaller fragments without spin. Its barriers differed from our DFT code's by a mean 0.004 eV (0.6% of their mean size), and by at most 0.03."], "outcome": "In DFT a rough band between a minimum of the reactants and one of the products showed no saddle above both, so the top is the highest minimum on it.", "top_above_the_free_molecule_eV": {"rev-vdW-DF2": -0.27, "r²SCAN+rVV10": -0.27, "optB88-vdW": -0.36, "RPBE": 0.14, "range": "0.50 eV, 192% of their mean size (0.09 eV without RPBE)", "signs": "differ, but only by RPBE's"}, "rates": {"about": "By transition-state theory, at kT/h over the highest in free energy of the top and the two sides, with no tunnelling, diffusion or count of equivalent paths. Where two fragments meet, a constant is per site, and is to be multiplied by both coverages. The adsorbate's atoms vibrate harmonically on a rigid slab, with imaginary modes and those under 50 cm⁻¹ raised to that, which understates the entropy of what is loosely bound.", "°C": [200, 300, 400], "backward": {"rev-vdW-DF2_zero_point_change_to_the_top_eV": 0.06, "rev-vdW-DF2_prefactor_over_the_top_at_300_°C_per_s": "1.5e+16", "log10_rate_constant_per_s": {"rev-vdW-DF2": [-4.0, -0.3, 2.3], "r²SCAN+rVV10": [-9.2, -4.6, -1.4], "optB88-vdW": [-0.6, 2.4, 4.6], "RPBE": [1.4, 4.1, 6.0], "range": [10.6, 8.7, 7.4], "range_without_RPBE": [8.6, 7.0, 6.0]}}}, "in_rev-vdW-DF2": {"apart": {"H*": "H to 1 Co and 1 Si", "SiH3SiH2*": "Si to 1 Co and 1 Si; H to 1 Co (×2); Si to 1 Co and 2 Si"}, "along_the_path": {"before": {"eV_against_the_top_on_the_structures_mesh": 0.0, "parting_Si1–H2_Å": 1.5, "bonded": "no bond to the slab"}, "top": {"eV_against_the_top_on_the_structures_mesh": 0.0, "parting_Si1–H2_Å": 1.5, "bonded": "no bond to the slab"}, "after": {"eV_against_the_top_on_the_structures_mesh": -1.63, "parting_Si1–H2_Å": 2.75, "bonded": "Si to 1 Co and 1 Si (×2); H to 1 Co and 1 Si (×2)"}}, "at_the_top": {"bonds_to_the_slab_Å": "none, and the nearest contact is 3.29 Å", "own_bonds_Å": {"Si1–H2": 1.5, "Si1–H3": 1.5, "Si1–H4": 1.5, "Si1–Si5": 2.35, "Si5–H6": 1.5, "Si5–H7": 1.49, "Si5–H8": 1.49}, "bader_charge_e": -0.03, "bader_charges_e": {"Si1": 1.93, "H2": -0.65, "H3": -0.65, "H4": -0.65, "Si5": 1.94, "H6": -0.65, "H7": -0.65, "H8": -0.66}, "work_function_eV": {"clean": 5.09, "with_it": 5.05}, "largest_move_of_a_slab_atom_Å": 0.03, "wavenumbers_cm-1": "26 29 39 48 64 68 172 354 362 414 601 608 807 883 904 907 920 922 2133 2141 2144 2145 2155 2156", "structure_Å": "Si1 0.00 0.00 3.93; H2 1.16 0.76 3.36; H3 -0.22 -1.22 3.10; H4 0.35 -0.42 5.32; Si5 -1.93 1.34 4.00; H6 -1.70 2.50 4.91; H7 -3.09 0.55 4.51; H8 -2.27 1.87 2.64"}}, "notes": ["Si2H6* has no energy, as it relaxed to 2 SiH2* + 2 H*.", "Past the top further bonds part, to give SiH2SiH2* + 2 H*, so the path doesn't end at the equation's products, and any backward rate follows only from detailed balance."], "doubts": ["Some of these results are doubtful; see the notes after them."], "notes_on_the_results": {"doubts": ["SiH3SiH2* is 0.27 eV higher in rev-vdW-DF2 in the lowest pose found with no bond past the usual limit.", "On PET-MAD the molecule broke as it landed in 38 of 40 tries, so it probably also has a faster way to split than this one."]}, "run_times": ["a search for a fragment's poses with the learned potential PET-MAD (98 atoms): 505 s on 16 vCPUs (AMD EPYC).", "a search for a step's saddles with the learned potential PET-MAD (98 atoms): 2,264 s on 16 vCPUs (AMD EPYC).", "rev-vdW-DF2 search for a saddle and its ends in our DFT code, with the learned potential PET-MAD choosing the steps (98 atoms): 1,872 s on 16 vCPUs (AMD EPYC).", "rev-vdW-DF2 relaxation of a slab in our DFT code (90 atoms): 25 s on 16 vCPUs (AMD EPYC).", "rev-vdW-DF2 single point on a slab in our DFT code, with a search for lower electronic states, 3 runs (90 to 98 atoms): 54 to 509 s each on 16 vCPUs (Intel Xeon).", "r²SCAN+rVV10 single point on a slab in our DFT code, with a search for lower electronic states, 2 runs (90 to 98 atoms): 164 to 262 s each on 16 vCPUs (AMD EPYC, Intel Xeon).", "optB88-vdW single point on a slab in our DFT code, with a search for lower electronic states, 2 runs (90 to 98 atoms): 54 to 86 s each on 16 vCPUs (AMD EPYC).", "RPBE single point on a slab in our DFT code, with a search for lower electronic states, 2 runs (90 to 98 atoms): 49 to 65 s each on 16 vCPUs (AMD EPYC).", "searches for saddles and their ends with a learned potential, and not DFT (98 atoms): 24 s on one shared H100.", "rev-vdW-DF2 force constants of an adsorbate by finite differences in our DFT code, 2 runs (98 atoms): 285 to 781 s each on 16 vCPUs (AMD EPYC, Intel Xeon)."]}